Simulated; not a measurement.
{"formula": "Mn4NiAuN2", "space_group": "P-6m2", "property": "magnetic ground state among collinear orders", "method": {"name": "r²SCAN", "program": "dft", "known_error": "On metals of V to Ni other than oxides and halides in our tests, it told rightly whether a magnet has a net moment or is an antiferromagnet in 82 of 96, made strong magnets' net moments 14% too large on average, and gave moments to 13 of 22 that have no magnetic order. Its competing phases and elements may have used any of our builds. Put on one zero, their energies agreed within 0.13 meV per atom in nine of ten, but about one magnetic run in fifty ended in another state."}, "notes": ["The moments are spins alone, and a site's is that within a sphere whose radius is about 0.4 of its atom's shortest bond.", "A label such as Mn1 counts that element's sites, in the structure's order.", "The values with spin–orbit coupling rest on a further run, with no atom moved and the spins started along c. All the others leave it out.", "Plain r²SCAN's moments in the antiferromagnetic metals that we tested were about right where the measured ones are large, but 1 to 2 μB too high where those are about 2 μB or less. Plain r²SCAN also gives moments, small or large, to many metals that have no magnetic order.", "r²SCAN's large moments on Mn made several metals' volumes over 5% too large in our tests."], "caution": "Some of these results are doubtful; see the notes after them.", "structure": {"cell": {"a": 2.907, "c": 12.966}, "sites": [["Mn", "2g", 0, 0, 0.3267], ["Mn", "2h", "1/3", "2/3", 0.1462], ["Ni", "1a", 0, 0, 0], ["Au", "1d", "1/3", "2/3", 0.5], ["N", "2i", "2/3", "1/3", 0.2397]], "relaxed_in": "r²SCAN", "starting_structure": "a calculated one from the Open Quantum Materials Database"}, "values": {"magnetic_order": "antiferromagnetic", "kind_of_order_is_decided_in_this_method": true, "net_moment_μB_per_formula_unit": 0.0, "site_moments_μB": {"Mn1": [3.28, -3.28], "Mn2": [3.25, -3.25], "Ni": [0.48, -0.48], "N": [0.03, -0.03]}, "with_spin_orbit": {"sizes_of_spin_moments_μB": {"Mn": 3.26, "Ni": 0.47}}, "without_it_on_the_same_k_points": {"sizes_of_spin_moments_μB": {"Mn": 3.26, "Ni": 0.47}}, "list_of_orders": [{"order": "the ground state's order (spins opposed in 2/3 of the Mn1–Mn2 pairs at 2.88 Å, none of the Mn2–Mn2 pairs at 3.79 Å, none of the Mn1–Mn2 pairs at 4.09 Å and none of the Mn1–Mn1 pairs at 4.50 Å)", "energy_meV_per_magnetic_atom": -229}, {"order": "spins opposed in 2/3 of the Mn1–Mn2 pairs at 2.88 Å, none of the Mn2–Mn2 pairs at 3.79 Å, none of the Mn1–Mn2 pairs at 4.09 Å and all of the Mn1–Mn1 pairs at 4.50 Å", "energy_meV_per_magnetic_atom": -205}, {"order": "spins opposed in 1/3 of the Mn1–Mn2 pairs at 2.88 Å, all of the Mn2–Mn2 pairs at 3.79 Å, all of the Mn1–Mn2 pairs at 4.09 Å and none of the Mn1–Mn1 pairs at 4.50 Å", "energy_meV_per_magnetic_atom": -150}, {"order": "parallel spins", "energy_meV_per_magnetic_atom": 0}]}, "ground_state": {"method": "r²SCAN", "program": "dft", "energy_above_hull_meV_per_atom": 97}, "notes_on_the_results": {"notes": ["By their coarse meshes of k-points, the list's energies can be several meV off.", "Spins are opposed in 2/3 of the Mn1–Mn2 pairs at 2.88 Å and in 2/3 of the Mn1–Mn1 pairs at 2.91 Å. The spins form alternating (110) layers, 1.5 Å apart. The pairs that N bridges at over 140° are Mn–N–Mn at 4.09 Å (178°), all parallel.", "This is the lowest state found from 28 collinear starts. The list's distances and energies, per Mn, are from rougher runs with fewer k-points, on one structure close to the final one. With the two compared states relaxed and with the full k-points, this state lies 228 meV per Mn below parallel spins. The list leaves out further states, from +9.1 up.", "In its magnetic order, a distortion shifts atoms by up to 0.06 Å, which is averaged out in the structure that is given. Before that averaging, Mn2 has 3 N (1 at 2.02 and 2 at 2.10 Å); Mn1 has 3 N (1 at 1.99 and 2 at 2.04 Å)."]}}